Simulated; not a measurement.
{"formula": "LaCu2Ag2", "space_group": "I4/mmm", "property": "orbital make-up of the electronic states", "method": {"name": "r²SCAN, with Löwdin's projections of the states", "program": "our DFT code", "known_error": "In our tests on 61 crystals, our DFT code and VASP agreed within 0.05 eV on a centre and 1 point on a share nine times in ten, but another choice of orbitals often changes a share by 10 to 60% of itself, and typically moves a centre by 0.1 eV, or by 0.3 for an early metal's d and 0.7 for a metal's p."}, "notes": ["Our DFT code projects the states on free atoms' orbitals, made orthogonal by Löwdin's method, and our own script averages over energy, so counts and shares are approximate.", "A shell's centre is the mean energy of the middle 80% of its filled states, over all its element's atoms, and its marks are the means around their 10% and 90% points. Its count includes its share of the bonds, so a formally empty shell has one too.", "Energies are from the Fermi level, and states are counted down to −12 eV, or −17 for La 5d. A shell may have gaps between its marks, so its centre is a mean and needn't be a level. Weight in a distant band can pull a mark far out, and the centre too.", "Densities of states are of both spins, and are converged to about 5%, except beside narrow peaks and in dips. Those at the Fermi level are averaged over about 0.1 eV, so beside a steep edge they take in its tail.", "The d shell of La is wide enough to take in part of the neighbours' states, so its weight in the filled states and at the Fermi level can be too high.", "The f shell of La is empty in the free atom, so its count is mixed in from other states, and its weight in the filled states and at the Fermi level depends much on the projection."], "caution": "Some of these results are doubtful; see the notes after them.", "values": {"filled_shells": {"La 5d": {"electrons_per_atom": 2.3, "centre_eV": -2.3, "lower_mark_eV": -5.3, "upper_mark_eV": -0.2}, "La 4f": {"electrons_per_atom": 0.2, "centre_eV": -1.97, "lower_mark_eV": -4.6, "upper_mark_eV": -0.2}, "Cu 3d": {"electrons_per_atom": 9.7, "centre_eV": -2.98, "lower_mark_eV": -4.1, "upper_mark_eV": -2.3}, "Ag 4d": {"electrons_per_atom": 9.8, "centre_eV": -5.09, "lower_mark_eV": -6.0, "upper_mark_eV": -3.5}}, "states_at_the_fermi_level_per_eV_per_atom": 0.44, "mean_states_per_eV_per_atom_in_ranges_from_the_fermi_level": {"−1.5 to 0 eV": 0.37, "−0.3 to 0 eV": 0.48, "0 to 0.3 eV": 0.46, "0 to 1.5 eV": 0.7}, "shares_at_the_fermi_level_percent": {"La 5d": 41, "Cu 3d": 8, "Ag 4d": 5, "La 4f": 4, "the rest": 42}, "states_at_the_fermi_level_per_eV_per_atom_of_its_element": {"La 5d": 0.89, "La 4f": 0.097, "Cu 3d": 0.083, "Ag 4d": 0.052}}, "structure": {"cell": {"a": 4.095, "c": 11.515}, "sites": [["La", "2a", 0, 0, 0], ["Cu", "4e", 0, 0, 0.3958], ["Ag", "4d", 0, 0.5, 0.25]], "relaxed_in": "r²SCAN", "starting_structure": "a calculated one from the Alexandria database"}, "ground_state": {"method": "r²SCAN", "program": "our DFT code", "energy_above_hull_meV_per_atom": 70, "magnetic_order": "none"}, "notes_on_the_results": {"notes": ["Within 1.5 eV of the Fermi level the density of states, per eV and atom and averaged over about 0.1 eV, is highest (1.02) at +1.40 eV. Within 1.5 eV of the Fermi level it is lowest (0.24) at −1.40 eV.", "The rest of the states lies in shells that aren't named, such as most elements' outer s, or in no orbital, as between the atoms. At the Fermi level it is so large that the named shells are a poor description. Most metals' empty p shells aren't projected on, so their neighbours' counts and shares take in part of that weight."]}, "run_times": {"this_property": ["Our DFT code, r²SCAN single point with density of states (5 atoms, 9×9×9 k-mesh, 17×17×17 k-mesh for the density of states): 34 s on 4 vCPUs (AMD EPYC)."]}}